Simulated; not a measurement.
{"formula": "LiPd6Be5", "space_group": "Immm", "property": "Bader charges", "method": {"name": "r²SCAN, with Bader's analysis of the density", "program": "our DFT code", "known_error": "In our tests on over 100 crystals, our DFT code's and VASP's mean charges of an element differed by 0.01 e in the median, and by about 0.3 e at most, in perchlorates, where our DFT code's match a calculation with all the electrons."}, "notes": ["A Bader charge is not an oxidation state: in a salt it's usually smaller, and in an alloy it also counts how the atoms share the space.", "Our own script averages the atoms' charges, and gives any maximum of the density on a bond between two like atoms of a non-metal or metalloid to those atoms.", "Electrons between the atoms, as in an electride, count as an atom's unless the density has a maximum there."], "values": {"mean_charges_e": {"Li": 0.83, "Pd": -1.39, "Be": 1.51}, "mean_basin_volumes_Å3": {"Li": 2.6, "Pd": 19.9, "Be": 2.5}}, "structure": {"cell": {"a": 3.996, "b": 5.641, "c": 11.975}, "sites": [["Li", "2a", 0, 0, 0], ["Pd", "4h", 0, 0.2438, 0.5], ["Pd", "8l", 0, 0.2531, 0.1692], ["Be", "2d", 0.5, 0, 0.5], ["Be", "4i", 0, 0, 0.3332], ["Be", "4j", 0.5, 0, 0.1645]], "relaxed_in": "r²SCAN", "starting_structure": "a calculated one from the Alexandria database"}, "ground_state": {"method": "r²SCAN", "program": "our DFT code", "energy_above_hull_meV_per_atom": 0, "magnetic_order": "none"}, "run_times": {"this_property": ["Our DFT code, r²SCAN single point with Bader charges (12 atoms, 648 k-points): 16 s on 4 vCPUs (AMD EPYC)."]}}